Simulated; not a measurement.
{"formula": "Ca4Al6WO16", "space_group": "I-4", "property": "large polarons", "method": {"name": "r²SCAN, by Fröhlich's model and Feynman's solution of it, from the band masses, the Born charges and the vibrations at Γ", "program": "dft", "known_error": "In our tests on six simple semiconductors and halides, the electrons' coupling lay within 20% of the value that follows from measurements in five (listed by Devreese, arXiv:cond-mat/0004497) and was half of it in CuCl (whose measured phonon we took from memory), and holes, edges of d or f bands and compounds of Pb, Bi or Po weren't tested."}, "notes": ["Spin–orbit coupling is left out. Where an edge is made of the levels of W, other than s levels, it can change that carrier's mass severalfold, and the other values change with the mass.", "Masses are in electron masses, at the polar phonons' energy from each band edge, and α is the Fröhlich coupling. The model leaves out short-range forces, which can trap a carrier whatever its α.", "The remaining notes are on the crystal's structure and ground state.", "In a wide-gap oxide of Ti, V, Nb, Ta, Mo or W, the gap in r²SCAN is typically 0 to 15% below the measured edge of absorption, by our tests."], "caution": "Some of these results are doubtful; see the notes after them.", "structure": {"cell": {"a": 9.249, "c": 9.456}, "sites": [["Ca", "8g", 0.2137, 0.2494, 0.0164], ["Al", "2a", 0, 0, 0], ["Al", "2b", 0, 0, 0.5], ["Al", "8g", 0.0158, 0.2476, 0.7437], ["W", "2c", 0, 0.5, 0.25], ["O", "8g", 0.0153, 0.8434, 0.9024], ["O", "8g", 0.0209, 0.3448, 0.1412], ["O", "8g", 0.0688, 0.1496, 0.5942], ["O", "8g", 0.1484, 0.667, 0.7081]], "relaxed_in": "r²SCAN", "starting_structure": "a calculated one from the Alexandria database"}, "values": {"electron_frohlich_coupling": null, "electron_polaron_binding_meV": null, "electron_polaron_mass_m_e": null, "hole_frohlich_coupling": null, "hole_polaron_binding_meV": null, "hole_polaron_mass_m_e": null, "mean_longitudinal_polar_phonon_meV": null}, "ground_state": {"method": "r²SCAN", "program": "dft", "energy_above_hull_meV_per_atom": 35, "magnetic_order": "none"}, "notes_on_the_results": {"notes": ["A polar vibration is so soft that the coupling depends on small errors in the forces. The lowest polar one lies at 30 cm⁻¹, and its kinetic energy is 64% O, 25% Ca and 10% Al. Adding (2.5 meV)² to the square of each vibration's energy changes the coupling by more than our limit of 8%.", "ε∞ is 2.63 and ε₀ is too large to be sure of, and 1/ε∞ − 1/ε₀, as a mean over directions, is 0.267. The longitudinal polar modes that screen most lie between 5 and 120 meV. One mean stands for them only roughly. Of all this, only ε∞ counts as a value.", "Electrons, at Γ: the conductivity mass is 0.54, and α uses ⟨√m⟩² = 0.54. Summed over the polar modes, α is 4.23, and with a mean phonon of 40 meV the length √(ħ/2mω) is 13.3 Å. The polaron is bound by 178 meV, and its mass is 1.5. None of these numbers for the electrons counts as a value, since they rest on that soft vibration.", "Holes, at Γ: the conductivity mass is 8.4, and α uses ⟨√m⟩² = 8.5. Summed over the polar modes, α is 16.73, and with a mean phonon of 39 meV the length √(ħ/2mω) is 3.4 Å. The polaron is bound by 1280 meV, and its mass is 11000. The polaron's binding and mass are unsure, since so strongly coupled a carrier may well trap itself and hop, which a large polaron's model doesn't describe. None of these numbers for the holes counts as a value, since they rest on that soft vibration."]}, "run_times": {"this_property": ["r²SCAN DFPT Γ-point phonons, permittivity and Born charges with their ground state (27 atoms, 3×3×3 k-mesh, further k-points of its own for the field's response): 48 s on 16 vCPUs (AMD EPYC).", "r²SCAN single point with band energies (27 atoms, 3×3×3 k-mesh, bands at 49 k-points): 17 s on 16 vCPUs (AMD EPYC).", "Together these used 17 vCPU-minutes."]}}